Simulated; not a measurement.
{"guest": "N", "face": "Ta(110)", "about": "N in place of Ta, from the face inwards. That bears on whether it gathers at the face of a growing film of Ta, or is buried in it.", "method": "Plane-wave PAW DFT in VASP 6.6.1, with its usual datasets at 450 eV. rev-vdW-DF2 made the structures, from the proposals of the learned potential PET-MAD. RPBE, BEEF-vdW and r²SCAN+rVV10 are single points on those, with all lengths scaled to each one's own lattice. The face is an ideal one, in a small cell with no other defect, and energies are electronic unless they say otherwise. The slab is Ta48, 11.6 Å thick with its lowest 16 atoms held, in a cell of 0.62 nm² by 25.2 Å. Its k-mesh is 3×3 for structures and 4×4 shifted for energies, which are extrapolated from a Gaussian smearing of 0.2 eV, and have a dipole correction. The slab's runs have no spin, and each state was tested for a magnet from one start in rev-vdW-DF2. Against rev-vdW-DF2's, lengths are +1.2% in RPBE, +0.7% in BEEF-vdW, +0.1% in r²SCAN+rVV10. The guest is counted from NH3 less 3/2 H2, in the gas, and the atom that it replaces from solid Ta.", "search": "One Ta atom was replaced in each of 3 of its planes. At each site, PET-MAD relaxed 32 starts up to 1.5 Å off the site, and DFT the lowest one or two that stayed within 2.4 Å of it and left the other atoms on theirs. Any structure in which whole planes of the film had slid was set aside, even if lower, since these values are for the unfaulted film. The guest may be lower between the atoms, on top of the face, or where a neighbour has filled the site, none of which is sought here, and nor is any barrier.", "known_errors": ["Our check against measurements, mostly quoted ones, had only lone atoms in pure metals, with no halogen and only two on a lattice site. It added the interstitials' zero-point energies. For the deepest H's energy against the enthalpy of solution in the bulk, in 14 cases (H), rev-vdW-DF2 was off by a mean 0.11 eV (24% of their mean size), and by 21% in the changes between them, which met our mark. The first figure is 42% in RPBE, 52% in BEEF-vdW and 23% in r²SCAN+rVV10. For the face's state against the deepest, beside the enthalpy of segregation, in 15 cases (C, S, Si and H), rev-vdW-DF2 was off by a mean 0.29 eV (23% of their mean size), and by 56% in the changes between them, which missed our mark. The first figure is 25% in RPBE, 25% in BEEF-vdW and 30% in r²SCAN+rVV10. Those on a lattice site were off by 0.70 eV (50%) and 0.75 eV (79%), against measurements that we had marked beforehand as weak.", "In random samples, the differences between a case's states and tops moved by a mean 0.01 eV (1% of their mean size) and at most 0.10 eV, in 174 cases, with two more k-points each way in rev-vdW-DF2. Lone atoms' formation energies then moved by a mean 0.01 eV (1% of their mean size) and at most 0.14 eV, in 171 cases. The Bader charges' grid wasn't tested.", "Our DFT code, a second code with its own datasets, differed on the energies between states and tops by a mean 0.02 eV (1% of their mean size) and at most 0.14 eV, in 122 cases, and in r²SCAN+rVV10 by a mean 0.02 eV (1% of their mean size) and at most 0.15 eV, in 122 cases. It didn't repeat the formation energies.", "On lattice sites, a larger slab moved those differences in rev-vdW-DF2 by a mean 0.11 eV (13% of their mean size) and at most 0.53 eV, in 18 cases, and the formation energies by a mean 0.09 eV (5% of their mean size) and at most 0.59 eV, in 20 cases.", "Between the atoms, a larger slab moved those differences in rev-vdW-DF2 by a mean 0.08 eV (4% of their mean size) and at most 0.37 eV, in 9 cases, and the formation energies by a mean 0.05 eV (4% of their mean size) and at most 0.20 eV, in 9 cases.", "With three times the starts, on the same potential, 1 of 119 states and 1 of 15 tops were new or over 0.05 eV lower."], "sites": [{"site_under_the_outermost_atoms_Å": 0.0, "the_guest_lies": "beside or over the vacancy, rather than in it", "formation_energy_eV": {"rev-vdW-DF2": -0.61, "RPBE": -0.32, "BEEF-vdW": -0.52, "r²SCAN+rVV10": -0.71, "range": "0.39 eV, 72% of their mean size", "signs": "agree"}, "energy_over_that_at_4.6_Å_eV": {"rev-vdW-DF2": -1.27, "RPBE": -1.42, "BEEF-vdW": -1.53, "r²SCAN+rVV10": -1.43, "range": "0.26 eV, 18% of their mean size", "signs": "agree"}, "in_rev-vdW-DF2": {"move_off_the_site_Å": 1.77, "height_over_the_clean_face's_outermost_atoms_Å": 0.09, "nearest_neighbours_Å": {"Ta": [2.04, 2.1, 2.1, 2.22]}, "bader_charge_e": -1.53, "largest_move_of_a_film_atom_Å": 0.53, "it_and_its_neighbours_Å": "N 0.00 0.00 0.09; Ta -1.67 1.18 0.16; Ta -1.08 -1.79 -0.09; Ta 1.33 1.61 -0.09; Ta 0.10 -0.07 -2.12"}}, {"site_under_the_outermost_atoms_Å": 2.2, "the_guest_lies": "beside or over the vacancy, rather than in it", "formation_energy_eV": {"rev-vdW-DF2": 0.78, "RPBE": 1.13, "BEEF-vdW": 1.07, "r²SCAN+rVV10": 0.71, "range": "0.42 eV, 46% of their mean size", "signs": "agree"}, "energy_over_that_at_4.6_Å_eV": {"rev-vdW-DF2": 0.11, "RPBE": 0.03, "BEEF-vdW": 0.05, "r²SCAN+rVV10": 0.0, "range": "0.11 eV, of values near zero", "signs": "too near zero to tell"}, "in_rev-vdW-DF2": {"move_off_the_site_Å": 1.58, "height_over_the_clean_face's_outermost_atoms_Å": -1.21, "nearest_neighbours_Å": {"Ta": [2.08, 2.08, 2.12, 2.13, 2.13]}, "bader_charge_e": -1.59, "largest_move_of_a_film_atom_Å": 0.46, "it_and_its_neighbours_Å": "N 0.00 0.00 -1.21; Ta 1.89 0.10 -0.36; Ta -0.54 1.81 -0.36; Ta -0.83 -1.17 0.35; Ta 0.62 -1.78 -2.21; Ta -1.88 -0.01 -2.21"}}, {"site_under_the_outermost_atoms_Å": 4.6, "the_guest_lies": "beside or over the vacancy, rather than in it", "formation_energy_eV": {"rev-vdW-DF2": 0.66, "RPBE": 1.1, "BEEF-vdW": 1.01, "r²SCAN+rVV10": 0.72, "range": "0.44 eV, 50% of their mean size", "signs": "agree"}, "in_rev-vdW-DF2": {"move_off_the_site_Å": 1.58, "height_over_the_clean_face's_outermost_atoms_Å": -4.62, "nearest_neighbours_Å": {"Ta": [2.12, 2.12, 2.12, 2.13, 2.14]}, "bader_charge_e": -1.59, "largest_move_of_a_film_atom_Å": 0.41, "it_and_its_neighbours_Å": "N 0.00 0.00 -4.62; Ta 1.23 1.73 -4.61; Ta -1.22 -1.73 -4.61; Ta -1.73 1.22 -4.61; Ta -0.02 0.02 -6.75; Ta -0.03 0.02 -2.48"}}], "doubts": ["Some of these results are doubtful; see the notes after them."], "notes_on_the_results": {"doubts": ["The state at 2.2 Å isn't the lowest that was found. A structure with one of the film's atoms moved by over 1.5 Å lies 1.45 eV lower, in rev-vdW-DF2 on the structures' mesh, and such structures weren't sought for themselves."]}, "run_times": ["rev-vdW-DF2 single points on a crystal at several volumes in VASP (1 atoms): 398 s on 16 vCPUs (AMD EPYC).", "RPBE single points on a crystal at several volumes in VASP (1 atoms): 25 s on 16 vCPUs (AMD EPYC).", "BEEF-vdW single points on a crystal at several volumes in VASP (1 atoms): 386 s on 16 vCPUs (AMD EPYC).", "r²SCAN+rVV10 single points on a crystal at several volumes in VASP (1 atoms): 97 s on 16 vCPUs (AMD EPYC).", "a search with the learned potential PET-MAD, 4 runs (48 atoms): 24 to 55 s each on 16 vCPUs (AMD EPYC, Intel Xeon).", "rev-vdW-DF2 relaxation of a slab in VASP, with the learned potential PET-MAD choosing the steps, 9 runs (48 atoms): 431 to 1,118 s each on 16 vCPUs (AMD EPYC).", "rev-vdW-DF2 single point on a slab in VASP, with Bader's charges by critic2, 5 runs (48 atoms): 319 to 490 s each on 16 vCPUs (AMD EPYC).", "RPBE, BEEF-vdW and r²SCAN+rVV10 single points on a slab in VASP, 4 runs (48 atoms): 2,018 to 3,174 s each on 16 vCPUs (AMD EPYC).", "rev-vdW-DF2 test for spin in VASP, 4 runs (48 atoms): 1,147 to 7,044 s each on 16 vCPUs (AMD EPYC, Intel Xeon).", "rev-vdW-DF2 relaxation of a molecule, and its single points in four functionals, in VASP, 2 runs (2 to 4 atoms): 132 to 197 s each on 16 vCPUs (AMD EPYC, Intel Xeon)."]}